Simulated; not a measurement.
{"formula": "Ta2VRu3", "space_group": "Cmmm", "property": "relaxed structure and formation energy", "method": {"name": "r²SCAN", "program": "dft", "known_error": "On magnetic metals in our tests, it missed measured formation enthalpies by 0.08 eV per atom and volumes by 2% on average. Its competing phases and elements may have used any of our builds. Put on one zero, their energies agreed within 0.13 meV per atom in nine of ten, but about one magnetic run in fifty ended in another state."}, "notes": ["A learned potential took the relaxation's first steps, and DFT finished it. No distortion of lower symmetry was looked for, except any that an order of spins or orbitals brings, so the crystal may be unstable against one.", "The values with spin–orbit coupling rest on a further run, with no atom moved and the spins started along c. All the others leave it out.", "The hull is built from a list of measured and predicted phases of these elements, in the same method. Most of those were relaxed by a learned potential and then loosely by DFT, which in a few left the potential's cell as it was.", "In our tests the cohesive energies of 22 transition metals missed by 0.4 eV per atom on average, and a compound carries its elements' errors in proportion.", "The states at the Fermi level are averaged over about 0.1 eV.", "A label such as Ru1 counts that element's sites, in the structure's order.", "The formation energy is relative to bcc Ta, bcc V and hcp Ru.", "Our list of phases has no other structure of this formula, so none was compared.", "r²SCAN can give a metal moments that are too large, or that the real one lacks, and can choose the wrong order."], "caution": "Some of these results are doubtful; see the notes after them.", "structure": {"cell": {"a": 4.405, "b": 13.69, "c": 2.986}, "sites": [["Ta", "4i", 0, 0.3299, 0], ["V", "2a", 0, 0, 0], ["Ru", "2c", 0.5, 0, 0.5], ["Ru", "4j", 0, 0.1496, 0.5]], "relaxed_in": "r²SCAN", "before_relaxation": {"source": "a calculated one from the Alexandria database", "space_group": "Cmmm", "cell": {"a": 4.458, "b": 13.763, "c": 2.993}, "sites": [["Ta", "4i", 0, 0.329, 0], ["V", "2a", 0, 0, 0], ["Ru", "2c", 0.5, 0, 0.5], ["Ru", "4j", 0, 0.149, 0.5]]}}, "values": {"formation_energy_eV_per_atom": -0.307, "energy_above_hull_meV_per_atom": 99, "cohesive_energy_eV_per_atom": 6.89, "band_gap_eV": 0.0, "states_at_fermi_level_per_eV_per_atom": 0.89, "unenhanced_sommerfeld_coefficient_mJ_per_K2_per_mol_of_atoms": 2.09, "density_g_per_cm3": 13.21, "volume_Å3_per_atom": 15.01, "magnetic_order": "antiferromagnetic", "kind_of_order_is_decided_in_this_method": false, "net_moment_μB_per_formula_unit": 0.0, "formation_energy_with_spin_orbit_eV_per_atom": -0.313, "band_gap_with_spin_orbit_eV": 0.0, "states_at_fermi_level_with_spin_orbit_per_eV_per_atom": 0.89, "dimensions_of_bonding": 3, "is_polar": false, "nearest_neighbours_Å": {"V–Ru": 2.53, "Ta–Ru": 2.68}, "neighbours": {"Ta": "8 Ru (4 at 2.68, 2 at 2.77 and 2 at 2.88 Å), 4 Ta (2 at 2.99 and 2 at 3.10 Å) and 2 V at 3.21 Å", "V": "8 Ru (4 at 2.53 and 4 at 2.66 Å), 2 V at 2.99 Å and 4 Ta at 3.21 Å", "Ru1": "4 V at 2.66 Å, 4 Ta at 2.77 Å and 6 Ru (2 at 2.99 and 4 at 3.01 Å)", "Ru2": "2 V at 2.53 Å, 6 Ta (4 at 2.68 and 2 at 2.88 Å) and 4 Ru (2 at 2.99 and 2 at 3.01 Å) [distorted anticuboctahedron]"}, "lowest_mixture_of_other_formulas": [{"formula": "TaRu", "space_group": "P2/m", "share_of_atoms": 0.533, "formation_energy_eV_per_atom": -0.429, "structure_is_from": "our own calculations"}, {"formula": "Ta2VRu5", "space_group": "Pbam", "share_of_atoms": 0.267, "formation_energy_eV_per_atom": -0.384, "structure_is_by_analogy": true}, {"formula": "V2Ru", "space_group": "I4/mmm", "share_of_atoms": 0.2, "formation_energy_eV_per_atom": -0.374, "structure_is_from": "OQMD"}], "energy_above_that_mixture_meV_per_atom": 99}, "notes_on_the_results": {"notes": ["The magnetic order is undecided, since the lowest states are too close to rank with confidence."]}, "run_times": {"relaxation_and_ground_state": ["The learned potential PET-OMat, first guess at the structure, which DFT may not use (6 atoms): 6 s on 4 vCPUs (AMD EPYC).", "r²SCAN single point, 7 runs: from 11 s (6 atoms, 360 k-points, light settings) to 42 s (6 atoms, 1,008 k-points, spin-polarised) on 4 vCPUs (Intel Xeon), summing to 2.5 min.", "r²SCAN single point, 2 runs (12 atoms, spin-polarised): 22 s (192 k-points, light settings) and 33 s (504 k-points) on 16 vCPUs (Intel Xeon).", "r²SCAN relaxation, 3 runs: from 21 s (6 atoms, 1,008 k-points, 4 steps) to 37 s (12 atoms, 504 k-points, spin-polarised, 5 steps) on 16 vCPUs (Intel Xeon), summing to 84 s.", "r²SCAN relaxation (6 atoms, 432 k-points, 6 steps): 28 s on 4 vCPUs (Intel Xeon).", "r²SCAN single point, 2 runs (12 atoms, 192 k-points, spin-polarised, light settings): 1.7 to 1.9 min each on 4 vCPUs (Intel Xeon).", "r²SCAN single point, 4 runs (spin-polarised, light settings): from 51 s (12 atoms, 192 k-points) to 4.1 min (24 atoms, 96 k-points) on 16 vCPUs (Intel Xeon), summing to 7.8 min.", "r²SCAN single point with band energies (12 atoms, 504 k-points, bands at 222 k-points, spin-polarised): 31 s on 16 vCPUs (Intel Xeon).", "r²SCAN single point with density of states (12 atoms, 120 k-points, 960-point k-mesh for the density of states, spin-polarised): 51 s on 16 vCPUs (Intel Xeon).", "r²SCAN+SOC single point with density of states (12 atoms, 120 k-points, 960-point k-mesh for the density of states): 3.4 min on 16 vCPUs (Intel Xeon).", "Together these used 4.4 vCPU-hours."]}}